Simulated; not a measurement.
{"formula": "LaVGe3", "space_group": "P6_3/mmc", "property": "surface energy and work function", "of": {"face": "(1 0 -1 0)", "termination": "Ge, with La at 0.33 Å beneath it as cut"}, "method": {"name": "r²SCAN on a slab", "program": "dft"}, "notes": ["The cut breaks 22.0 La–Ge (3.15 to 3.26 Å) and 11.0 Ge–Ge (2.56 Å) bonds per nm², for the two new faces together.", "The slab is bare and stoichiometric. A learned potential (PET-OMat) chose its cut and starting positions, from which r²SCAN relaxed it.", "The remaining notes are on the crystal's structure and ground state.", "r²SCAN can give a metal moments that are too large, or that the real one lacks, and can choose the wrong order."], "caution": "Some of these results are doubtful; see the notes after them.", "values": {"surface_energy_J_per_m2": null, "work_function_eV": null}, "structure": {"cell": {"a": 6.26, "c": 5.814}, "sites": [["La", "2c", "1/3", "2/3", 0.25], ["V", "2a", 0, 0, 0], ["Ge", "6h", 0.803, 0.606, 0.25]], "relaxed_in": "r²SCAN", "starting_structure": "a calculated one from the Materials Project", "slab": {"atoms": 20, "thickness_A": 10.8, "surface_cell": {"a": 5.81, "b": 6.26, "gamma": 90.0}}}, "ground_state": {"method": "r²SCAN", "program": "dft", "energy_above_hull_meV_per_atom": 0, "magnetic_order": "antiferromagnetic"}, "notes_on_the_results": {"notes": ["The slab, or the cell that it's set against, may not have kept the crystal's state of spins and orbitals. So its figures are unreliable, and none is given as a value."], "on_the_method": {"known_error": "None applies, since it gives no value."}}, "run_times": {"this_property": ["The learned potential PET-OMat, first guess at the structure, which DFT may not use (10 atoms): 12 s on 4 vCPUs (AMD EPYC).", "The learned potential PET-OMat, screening and relaxations of candidate slabs, 3 runs (at most 96 atoms): from 28 s (1 face) to 3.1 min (12 faces) on 16 vCPUs (AMD EPYC), summing to 4.4 min.", "r²SCAN relaxation in a fixed cell, 6 runs (spin-polarised, cell with vacuum): from 60 s (20 atoms, 36 k-points, 4 steps) to 6.8 min (60 atoms, 15 k-points, 5 steps) on 16 vCPUs (AMD EPYC), summing to 18 min.", "r²SCAN single point, 9 runs: from 23 s (20 atoms, 90 k-points, cell with vacuum) to 5.3 min (30 atoms, 81 k-points, spin-polarised, cell with vacuum) on 16 vCPUs (AMD EPYC), summing to 17 min.", "r²SCAN single point (60 atoms, 35 k-points, spin-polarised, cell with vacuum): 6.1 min on 32 vCPUs (AMD EPYC).", "Together these used 14 vCPU-hours.", "These runs were for 5 cuts of its faces together."]}}